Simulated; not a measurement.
{"material": "amorphous Si₀.₆Zr₀.₄O₂ on InAlAs₂", "family": "amorphous insulators on silicon, germanium and other cubic channels", "design": {"channel": "InAlAs2", "host": "Si", "guest": "Zr", "share": 0.4, "nitrogen": 0}, "what": "one cell of amorphous Si₀.₆Zr₀.₄O₂", "formula": "Zr14O70Si21", "method": "Quenched from the melt with the learned potential PET-MAD, which also gave the vibrations, and relaxed with its cell in r²SCAN (our DFT code). The gap with vibrations is from one snapshot, so its difference from the gap at rest is noisy. A gap is at Γ. It passes over one filled level for every 20 anions, and up to as many empty ones that are spread over fewer than ten atoms. The optical permittivity is from r²SCAN in VASP.", "check_against_measurements": {"summary": "This method failed its check, against internal photoemission from one group on 12 channels and photoemission from seven groups on silicon. Between channels, a change in the insulator's conduction edge over the channel's valence edge was 0.68 eV off (root mean square), where 0.5 was allowed and predicting no change gives 0.70. A change of insulator was 0.69 eV off for electrons, against 0.64, and 0.87 for holes, against 0.92. Without silica, both were about twice as far off as predicting no change. Against internal photoemission, the conduction edges of insulators other than silica lay 0.5 eV too low on silicon, on average, and 0.5 eV too high on germanium. Barriers for holes were 0.7 eV too high on average, and Al₂O₃'s and HfO₂'s on silicon 0.9 to 2.3 eV too high. Nine of the alloy channels weren't compared, SiGe among them. The channel's gap, which the barrier for electrons subtracts, is unchecked, as are the density, the permittivity and the bonds.", "properties": {}}, "caveats": ["By our own rule, a cell is partly crystallised if its cations' strongest Bragg peak is over half a perfect crystal's. Glassy ones have 0.15 to 0.4 of it, and some lie between.", "The hybrid's gaps of these glasses can miss those of real films by about 2 eV either way. Silica's is 9.9 eV against a measured 8.9 (Afanas'ev and Stesmans, 2000)."], "quench_ps": 13.8, "partly_crystallised": false, "density_g_cm3": 3.154, "optical_permittivity_zz": 2.789, "gap_ev": {"r2scan": 4.556, "hse06": 5.691, "dielectric_dependent_pbe0": 7.543, "dielectric_dependent_pbe0_with_vibrations": 7.607}, "cations": {"Si": {"anions_around": 4.0, "median_bond_angstrom": 1.618}, "Zr": {"anions_around": 5.643, "median_bond_angstrom": 2.061}}, "largest_force_left_ev_angstrom": 0.048, "structure_from_learned_potential": {"lattice_angstrom": [[11.611, 0.0, 0.0], [0.0, 11.611, 0.0], [0.0, 0.0, 11.611]], "sites_fractional": [["O", 0.472, 0.8733, 0.7456], ["O", 0.6366, 0.7446, 0.636], ["O", 0.0358, 0.8745, 0.8398], ["O", 0.5805, 0.4909, 0.246], ["O", 0.7036, 0.9373, 0.9867], ["O", 0.6592, 0.1166, 0.8296], ["O", 0.7002, 0.9074, 0.7665], ["Zr", 0.3664, 0.8245, 0.1279], ["Zr", 0.0894, 0.9646, 0.2309], ["O", 0.4653, 0.2681, 0.6523], ["Si", 0.7335, 0.4858, 0.8257], ["O", 0.3787, 0.5316, 0.0533], ["O", 0.3237, 0.9331, 0.5781], ["Zr", 0.7978, 0.8707, 0.3395], ["Zr", 0.1899, 0.5474, 0.4692], ["O", 0.7024, 0.737, 0.4075], ["Si", 0.5978, 0.8687, 0.6806], ["O", 0.1066, 0.1788, 0.5602], ["O", 0.0805, 0.807, 0.6292], ["O", 0.4698, 0.9482, 0.3832], ["Si", 0.8784, 0.5792, 0.0384], ["Si", 0.7282, 0.9993, 0.865], ["Si", 0.6349, 0.9203, 0.1049], ["O", 0.947, 0.6979, 0.0205], ["O", 0.1915, 0.4201, 0.125], ["O", 0.3132, 0.5407, 0.2769], ["Si", 0.0394, 0.6963, 0.2993], ["O", 0.8649, 0.024, 0.875], ["O", 0.8254, 0.5268, 0.9247], ["O", 0.0354, 0.2846, 0.0247], ["Si", 0.5485, 0.3728, 0.1832], ["O", 0.4071, 0.3526, 0.1882], ["O", 0.0839, 0.7291, 0.4315], ["O", 0.4637, 0.7106, 0.2214], ["Zr", 0.1926, 0.502, 0.7732], ["O", 0.942, 0.3306, 0.2842], ["Si", 0.9817, 0.0076, 0.8044], ["O", 0.2685, 0.2125, 0.9444], ["O", 0.9353, 0.127, 0.3875], ["Si", 0.0813, 0.4128, 0.0379], ["O", 0.5834, 0.3988, 0.0518], ["O", 0.6208, 0.2618, 0.2276], ["O", 0.3484, 0.5272, 0.5366], ["Zr", 0.1297, 0.1453, 0.0014], ["Si", 0.695, 0.1689, 0.1533], ["Si", 0.3214, 0.4594, 0.1573], ["Si", 0.4531, 0.2491, 0.5159], ["O", 0.5333, 0.1491, 0.4622], ["O", 0.2198, 0.3276, 0.6858], ["O", 0.8976, 0.6714, 0.5611], ["Zr", 0.6652, 0.6354, 0.2729], ["O", 0.6891, 0.8193, 0.1897], ["Si", 0.5726, 0.0155, 0.4527], ["Zr", 0.7262, 0.6178, 0.5675], ["O", 0.9024, 0.6985, 0.292], ["O", 0.693, 0.2059, 0.02], ["O", 0.3467, 0.444, 0.8211], ["O", 0.1132, 0.9591, 0.0524], ["O", 0.2807, 0.9286, 0.2314], ["O", 0.924, 0.8812, 0.4771], ["O", 0.074, 0.0984, 0.8504], ["O", 0.104, 0.7701, 0.2], ["Zr", 0.3097, 0.9038, 0.4143], ["Si", 0.9422, 0.1926, 0.2641], ["O", 0.2583, 0.758, 0.0199], ["O", 0.9286, 0.9274, 0.2405], ["O", 0.481, 0.3682, 0.446], ["O", 0.6967, 0.9958, 0.3926], ["O", 0.3539, 0.0745, 0.7565], ["O", 0.2484, 0.8729, 0.7746], ["Si", 0.9872, 0.7678, 0.5315], ["Zr", 0.0172, 0.047, 0.5108], ["O", 0.0677, 0.557, 0.3138], ["O", 0.8281, 0.1629, 0.1908], ["O", 0.9606, 0.0144, 0.6699], ["O", 0.5028, 0.6029, 0.4057], ["O", 0.5842, 0.9641, 0.5808], ["O", 0.1428, 0.9761, 0.4046], ["Zr", 0.9005, 0.4943, 0.2811], ["O", 0.1047, 0.466, 0.9121], ["O", 0.141, 0.6833, 0.8279], ["Si", 0.6455, 0.2408, 0.8937], ["O", 0.7686, 0.5269, 0.3819], ["Zr", 0.0932, 0.7885, 0.0046], ["O", 0.5084, 0.2813, 0.8827], ["O", 0.0586, 0.1377, 0.198], ["O", 0.9758, 0.4899, 0.0969], ["O", 0.503, 0.8945, 0.0661], ["O", 0.6092, 0.5454, 0.8564], ["Si", 0.3978, 0.6439, 0.3239], ["Si", 0.3543, 0.9429, 0.714], ["Zr", 0.4842, 0.4626, 0.931], ["Si", 0.2004, 0.2788, 0.552], ["O", 0.587, 0.5122, 0.5847], ["Si", 0.1308, 0.8025, 0.7573], ["O", 0.7816, 0.5275, 0.7047], ["O", 0.1323, 0.5606, 0.6241], ["O", 0.7892, 0.5701, 0.1493], ["O", 0.309, 0.7267, 0.3924], ["O", 0.3158, 0.2193, 0.4974], ["Si", 0.4809, 0.4965, 0.502], ["O", 0.6374, 0.0434, 0.1705], ["Zr", 0.3577, 0.243, 0.7867], ["O", 0.7198, 0.3451, 0.8383], ["O", 0.1596, 0.3822, 0.4674]]}, "structure_after_r2scan": {"lattice_angstrom": [[11.494, 0.276, -0.065], [0.276, 11.575, 0.231], [-0.065, 0.231, 11.832]], "sites_fractional": [["O", 0.4778, 0.8646, 0.7439], ["O", 0.6494, 0.74, 0.642], ["O", 0.0475, 0.8652, 0.8401], ["O", 0.5868, 0.492, 0.2404], ["O", 0.6965, 0.932, 0.988], ["O", 0.6693, 0.1178, 0.8325], ["O", 0.7021, 0.904, 0.7713], ["Zr", 0.3584, 0.8323, 0.1218], ["Zr", 0.0849, 0.9702, 0.2389], ["O", 0.4725, 0.267, 0.6567], ["Si", 0.7308, 0.4867, 0.8275], ["O", 0.3741, 0.5438, 0.0444], ["O", 0.3312, 0.9316, 0.5744], ["Zr", 0.7966, 0.8669, 0.3405], ["Zr", 0.1847, 0.5343, 0.4706], ["O", 0.696, 0.7364, 0.4077], ["Si", 0.605, 0.8636, 0.6834], ["O", 0.116, 0.162, 0.5624], ["O", 0.083, 0.8074, 0.6291], ["O", 0.4738, 0.9617, 0.3836], ["Si", 0.8683, 0.5884, 0.0376], ["Si", 0.7298, 0.9914, 0.868], ["Si", 0.6307, 0.9225, 0.1065], ["O", 0.936, 0.7061, 0.0168], ["O", 0.1903, 0.433, 0.1165], ["O", 0.307, 0.5546, 0.2652], ["Si", 0.0395, 0.6958, 0.3044], ["O", 0.8692, 0.0008, 0.882], ["O", 0.8098, 0.5375, 0.9297], ["O", 0.0388, 0.2903, 0.0269], ["Si", 0.5495, 0.3795, 0.1792], ["O", 0.4072, 0.3659, 0.1868], ["O", 0.0845, 0.7202, 0.4348], ["O", 0.4602, 0.7162, 0.2186], ["Zr", 0.1842, 0.4959, 0.7683], ["O", 0.9406, 0.3345, 0.2831], ["Si", 0.9831, 0.0003, 0.8054], ["O", 0.2687, 0.1975, 0.9392], ["O", 0.9364, 0.1309, 0.3928], ["Si", 0.0782, 0.42, 0.0334], ["O", 0.582, 0.4043, 0.0487], ["O", 0.6158, 0.2594, 0.2231], ["O", 0.3467, 0.5286, 0.5358], ["Zr", 0.1256, 0.1452, 0.9958], ["Si", 0.6958, 0.1684, 0.1542], ["Si", 0.3182, 0.4743, 0.1499], ["Si", 0.4601, 0.248, 0.5235], ["O", 0.5477, 0.153, 0.4707], ["O", 0.223, 0.3139, 0.6835], ["O", 0.9006, 0.6709, 0.564], ["Zr", 0.6566, 0.6407, 0.2749], ["O", 0.6835, 0.8179, 0.1932], ["Si", 0.5779, 0.0173, 0.4558], ["Zr", 0.7325, 0.6134, 0.5678], ["O", 0.9009, 0.7025, 0.2969], ["O", 0.6965, 0.2024, 0.0217], ["O", 0.3389, 0.4301, 0.8241], ["O", 0.0992, 0.9685, 0.0596], ["O", 0.2771, 0.9309, 0.2298], ["O", 0.9249, 0.8802, 0.477], ["O", 0.0663, 0.0956, 0.8507], ["O", 0.1011, 0.7713, 0.2057], ["Zr", 0.3165, 0.9097, 0.4132], ["Si", 0.9409, 0.1969, 0.2692], ["O", 0.2431, 0.7707, 0.0169], ["O", 0.9244, 0.9311, 0.2439], ["O", 0.4812, 0.3684, 0.4516], ["O", 0.7015, 0.9966, 0.3951], ["O", 0.3616, 0.0713, 0.7495], ["O", 0.2521, 0.8766, 0.7673], ["Si", 0.9912, 0.7643, 0.5346], ["Zr", 0.016, 0.0413, 0.516], ["O", 0.0687, 0.5548, 0.3141], ["O", 0.8285, 0.1671, 0.1963], ["O", 0.9567, 0.0128, 0.6736], ["O", 0.4984, 0.597, 0.3973], ["O", 0.5895, 0.9583, 0.5809], ["O", 0.1418, 0.9715, 0.4068], ["Zr", 0.9001, 0.4998, 0.2784], ["O", 0.0933, 0.4698, 0.906], ["O", 0.1718, 0.6681, 0.8002], ["Si", 0.6516, 0.24, 0.8958], ["O", 0.7716, 0.5287, 0.3811], ["Zr", 0.0771, 0.8037, 0.0203], ["O", 0.5123, 0.2813, 0.8852], ["O", 0.058, 0.1419, 0.2056], ["O", 0.9709, 0.4954, 0.0937], ["O", 0.4948, 0.9081, 0.0717], ["O", 0.5985, 0.5421, 0.8435], ["Si", 0.3914, 0.6488, 0.3186], ["Si", 0.3596, 0.9411, 0.7082], ["Zr", 0.4776, 0.4642, 0.9264], ["Si", 0.2048, 0.2644, 0.5552], ["O", 0.5897, 0.5151, 0.5795], ["Si", 0.1435, 0.7974, 0.754], ["O", 0.7863, 0.5218, 0.709], ["O", 0.1169, 0.543, 0.6156], ["O", 0.7854, 0.5837, 0.1509], ["O", 0.3109, 0.7364, 0.389], ["O", 0.3259, 0.2099, 0.5042], ["Si", 0.4813, 0.4964, 0.5013], ["O", 0.6444, 0.0414, 0.171], ["Zr", 0.3641, 0.2378, 0.7877], ["O", 0.7265, 0.345, 0.8455], ["O", 0.1613, 0.3693, 0.467]]}, "run_times": ["r²SCAN and HSE06 on the channel's crystal in our DFT code (8 atoms): 322 s on 16 vCPUs (Intel Xeon).", "melt, quench and vibrations of the glass with PET-MAD, 6 runs (105 atoms): 914 to 1,838 s each on 4 vCPUs (AMD EPYC, Intel Xeon).", "r²SCAN relaxation of the glass in our DFT code, 6 runs (105 atoms): 167 to 313 s each on 16 vCPUs (AMD EPYC).", "levels of the glass in our DFT code, once with HSE06 and twice with dielectric-dependent PBE0, 6 runs (105 atoms): 193 to 270 s each on 16 vCPUs (AMD EPYC).", "melt and quench of the insulator on the channel with PET-MAD, 10 runs (250 atoms): 1,016 to 1,370 s each on 16 vCPUs (AMD EPYC).", "r²SCAN relaxation of the stack in our DFT code, 10 runs (250 atoms): 243 to 719 s each on 16 vCPUs (AMD EPYC, Intel Xeon)."]}